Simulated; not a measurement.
{"formula": "NaBaP3O9", "space_group": "P2_12_12_1", "property": "band gap", "method": {"name": "HSE06, without phonons or spin–orbit coupling, but for the values that name the coupling", "program": "dft", "known_error": "In our tests on 19 crystals other than halides to which it gave over 6 eV, HSE06 missed the measured gap, mostly an edge of absorption, by 0.65 eV on average, and was usually too narrow."}, "notes": ["Coordinates of k are in the reciprocal axes of the conventional cell."], "values": {"band_gap_eV": 7.46, "gap_type": "direct", "valence_top_at": "Γ", "conduction_bottom_at": "Γ", "least_direct_gap_eV": 7.46, "band_gap_with_spin_orbit_eV": 7.46}, "structure": {"cell": {"a": 5.773, "b": 11.09, "c": 12.32}, "sites": [["Na", "4a", 0.102, 0.0245, 0.3647], ["Ba", "4a", 0.0965, 0.3925, 0.4176], ["P", "4a", 0.09, 0.2996, 0.6854], ["P", "4a", 0.1022, 0.6512, 0.6438], ["P", "4a", 0.115, 0.9121, 0.6292], ["O", "4a", 0.0106, 0.0611, 0.9275], ["O", "4a", 0.0218, 0.999, 0.5481], ["O", "4a", 0.0846, 0.1805, 0.7593], ["O", "4a", 0.0816, 0.4028, 0.7766], ["O", "4a", 0.1062, 0.7785, 0.58], ["O", "4a", 0.1224, 0.8038, 0.8846], ["O", "4a", 0.1576, 0.062, 0.1807], ["O", "4a", 0.169, 0.3741, 0.1943], ["O", "4a", 0.1845, 0.6931, 0.1271]], "relaxed_in": "r²SCAN", "starting_structure": "a measured one from the Crystallography Open Database"}, "ground_state": {"method": "r²SCAN", "program": "dft", "energy_above_hull_meV_per_atom": 0, "band_gap_eV": 6.32, "magnetic_order": "none"}, "notes_on_the_results": {"notes": ["The valence bands are as high at a point near k = (0.38, 0.17, 0.06), to within 0.01 eV.", "Spin–orbit coupling doesn't change the gap in r²SCAN on this structure, and so is taken not to change HSE06's."]}, "run_times": {"this_property": ["HSE06 single point with band energies (56 atoms, 8 k-points, bands at 5 k-points): 89 s on 32 vCPUs (Intel Xeon).", "r²SCAN+SOC single point with band energies (56 atoms, 12 k-points, with a search for the band edges over many further k-points): 5.5 min on 16 vCPUs (AMD EPYC).", "Together these used 2.3 vCPU-hours.", "Of these, the runs added for a study of the band edges with spin–orbit coupling (methods run: r²SCAN+SOC) used 89 vCPU-minutes.", "A calculation may also rest on runs that weren't added for it."]}}